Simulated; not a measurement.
{"formula": "Rb2FeTe2", "space_group": "Ibam", "property": "orbital make-up of the electronic states", "method": {"name": "r²SCAN+rVV10, with Löwdin's projections of the states", "program": "our DFT code", "known_error": "In our tests on 61 crystals, our DFT code and VASP agreed within 0.05 eV on a centre and 1 point on a share nine times in ten, but another choice of orbitals often changes a share by 10 to 60% of itself, and typically moves a centre by 0.1 eV, or by 0.3 for an early metal's d and 0.7 for a metal's p."}, "notes": ["Our DFT code projects the states on free atoms' orbitals, made orthogonal by Löwdin's method, and our own script averages over energy, so counts and shares are approximate.", "A shell's centre is the mean energy of the middle 80% of its filled states, over all its element's atoms, and its marks are the means around their 10% and 90% points. Its count includes its share of the bonds, so a formally empty shell has one too.", "Energies are from the valence-band top, and states are counted down to −12 eV, or −17 for Rb 4p, Te 5s and Te 5p. A shell may have gaps between its marks, so its centre is a mean and needn't be a level. Weight in a distant band can pull a mark far out, and the centre too.", "The shares of the highest filled and the lowest empty state are means over any states that are degenerate with them. Those within 0.3 eV can differ, since a flatter band nearby can outweigh that state.", "The rest of the states lies in shells that aren't named, such as most elements' outer s, or in no orbital, as between the atoms. Most metals' empty p shells aren't projected on, so their neighbours' counts and shares take in part of that weight.", "These states are calculated without spin–orbit coupling, which would split Rb 4p and Te 5p.", "The remaining notes are on the crystal's structure and ground state.", "Without a U, the gap in r²SCAN+rVV10 of a compound with moments on an open d shell can be several times too narrow.", "r²SCAN+rVV10 can choose the wrong magnetic order, or give one to a crystal that really has none.", "r²SCAN puts the magnetic metals Cr, Fe and Co too low in energy beside many of their compounds, so this crystal's energy above the hull may be too high."], "values": {"filled_shells": {"Rb 4p": {"electrons_per_atom": 6.0, "centre_eV": -11.65, "lower_mark_eV": -11.9, "upper_mark_eV": -11.3}, "Fe 3d": {"electrons_per_atom": 6.5, "centre_eV": -2.89, "lower_mark_eV": -4.0, "upper_mark_eV": -0.1}, "Te 5s": {"electrons_per_atom": 1.8, "centre_eV": -10.49, "lower_mark_eV": -11.5, "upper_mark_eV": -9.4}, "Te 5p": {"electrons_per_atom": 5.1, "centre_eV": -2.01, "lower_mark_eV": -3.8, "upper_mark_eV": -0.8}}, "shares_within_0.3_eV_of_the_valence_band_top_percent": {"Fe 3d": 80, "Te 5p": 13, "Te 5s": 1, "the rest": 6}, "shares_within_0.3_eV_of_the_conduction_band_bottom_percent": {"Fe 3d": 78, "Te 5p": 17, "Te 5s": 1, "the rest": 5}, "shares_of_the_highest_filled_state_percent": {"Fe 3d": 93, "Te 5p": 1, "Te 5s": 1, "the rest": 6}, "shares_of_the_lowest_empty_state_percent": {"Fe 3d": 95, "Te 5p": 4, "the rest": 1}}, "structure": {"cell": {"a": 7.583, "b": 14.556, "c": 6.778}, "sites": [["Rb", "8j", 0.1736, 0.3556, 0], ["Fe", "4a", 0, 0, 0.25], ["Te", "8j", 0.1873, 0.1026, 0]], "relaxed_in": "r²SCAN+rVV10", "starting_structure": "a calculated one from the Open Quantum Materials Database"}, "ground_state": {"method": "r²SCAN+rVV10", "program": "our DFT code", "energy_above_hull_meV_per_atom": 16, "magnetic_order": "antiferromagnetic"}, "notes_on_the_results": {"notes": ["The highest energy at which Rb 4p holds most of the states is −11.52 eV, and the next band begins 0.45 eV above that."]}, "run_times": {"this_property": ["Our DFT code, r²SCAN+rVV10 single point with density of states (20 atoms, 48 k-points, 256-point k-mesh for the density of states, spin-polarised): 3.3 min on 16 vCPUs (Intel Xeon)."]}}